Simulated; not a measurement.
{"formula": "Nb2B3", "space_group": "Cmcm", "property": "dilute substitutional solute", "of": {"solute": "Sc", "on_the_site_of": "Nb"}, "method": {"name": "r²SCAN supercell, relaxed in a fixed cell and corrected for its strain", "program": "dft", "known_error": "In pure non-magnetic metals, plain r²SCAN missed 22 measured heats of solution by 0.13 eV on average and up to 0.5, 32 changes of volume by 0.6 Å³ and up to 3.8, with transition metals' the worst, and 18 bindings with a vacancy by 0.07 eV and up to 0.2, and all three heats at saturation were 0.3 to 0.7 eV too high; no compound was checked."}, "notes": ["One atom of Sc took the place of one of Nb in a supercell of 90 atoms that repeats every 9.4 Å, and the atoms were relaxed in the fixed cell. Each of two unlike sites was calculated.", "An element's sites are numbered in the order in which the structure lists them."], "structure": {"cell": {"a": 3.308, "b": 19.487, "c": 3.128}, "sites": [["Nb", "4c", 0, 0.0689, 0.25], ["Nb", "4c", 0, 0.7975, 0.25], ["B", "4c", 0, 0.3844, 0.25], ["B", "4c", 0, 0.477, 0.25], ["B", "4c", 0, 0.6652, 0.25]], "relaxed_in": "r²SCAN", "starting_structure": "a calculated one from the Materials Project"}, "values": {"replaces": "Nb", "site": ["Nb", "4c", 0, 0.0689, 0.25], "heat_of_solution_from_its_element_eV": -2.4, "chemical_potential_of_the_replaced_atom_for_that_heat_from_its_element_eV": -1.39, "heat_of_solution_at_saturation_eV": 0.15, "change_of_volume_Å3_per_solute_atom": 1.1}, "ground_state": {"method": "r²SCAN", "program": "dft", "energy_above_hull_meV_per_atom": 0, "magnetic_order": "none"}, "notes_on_the_results": {"notes": ["Its heat of solution on Nb1 is −2.40 eV, counted from hcp Sc (space group P6_3/mmc, ferromagnetic in r²SCAN, unlike the real metal; the moments lower that metal by about 40 meV per Sc atom), so dissolving it gives off heat. That is for the growth of the host that favours the solute most, with a chemical potential, counted from the element at 0 K, of −1.39 eV for Nb, in equilibrium with solid Nb₅B₁₂ from our own calculations. The heat would be −1.30 eV on Nb2. At saturation the heat on Nb1 is 0.15 eV, with chemical potentials, counted from the elements at 0 K, of −2.36 eV for Sc and −1.20 eV for Nb, in equilibrium with solid Nb₃B₄ from the Materials Project and solid ScNbB₄ from our own calculations. That heat depends on how stable solid ScNbB₄ really is, for which only a predicted structure was used. The higher the heat at saturation, the less dissolves there. The other elements' sites weren't calculated, and may be cheaper.", "With the Sc on Nb1, relaxing moves the nearest atoms: 12 B by under 0.01 Å. The Sc stays on the site, and as nearest neighbours has 12 B at 2.44 to 2.49 Å. By the cell's stress and the host's bulk modulus, each atom of Sc would swell the crystal by 1.1 Å³, or 11% of a mean atom's volume. The Sc has next to no moment.", "On Nb2 the Sc would change the volume by +1.6 Å³, and has 7 B at 2.40 to 2.57 Å.", "No site between the atoms was calculated. Each cell was relaxed again after the Sc had been pushed 0.3 Å off its place, so that no symmetry could hold it. That gained no more than 0.02 eV. A lower form may still have been missed. Zero-point motion and the entropy of vibrations are left out."]}, "run_times": {"this_property": ["Choice of a supercell: 3 s on 16 vCPUs (AMD EPYC).", "r²SCAN single point, 7 runs: from 18 s (10 atoms, 1,296 k-points) to 2.2 min (90 atoms, 144 k-points) on 16 vCPUs (AMD EPYC), summing to 6.7 min.", "r²SCAN relaxation in a fixed cell, 6 runs (90 atoms, 16 k-points): from 27 s (4 steps) to 63 s (5 steps) on 16 vCPUs (AMD EPYC), summing to 3.9 min.", "Together these used 2.8 vCPU-hours.", "Its runs, timed or not, include those on the perfect crystal, but not any shared ones behind its elements' energies and its competing phases."]}}